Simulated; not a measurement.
{"property": "capture of carriers at a defect's level", "host": "α-quartz SiO₂", "formula": "SiO2", "space_group": "P3_221", "defect": "Mg on a site of Si next to S on a site of O", "symbol": "Mg_Si–S_O", "level": "(0/-1)", "series": ["Capture at the levels of Mg_Si–S_O in α-quartz SiO₂", "Capture at the (0/-1) level of Mg_Si in α-quartz SiO₂, alone and with a neighbouring defect", "Capture at the (0/-1) level of S_O in α-quartz SiO₂, alone and with a neighbouring defect"], "method": "Every value is calculated by DFT, and not measured, in our plane-wave PAW DFT code. Each is under its method's name: the screened hybrid HSE06; DD-r²SCAN, which is r²SCAN with a share of 1/ε∞ = 0.417 of unscreened exact exchange; the middle-range hybrid HISS; or plain r²SCAN, whose gap is too narrow. The cell has 144 sites, on r²SCAN's lattice, with one mean-value k-point and smooth cutoffs centred on 510 eV (HSE06 and HISS) and 540 eV (DD-r²SCAN and r²SCAN). Each charge's start came from a search of many sites, shapes and spins in r²SCAN and HSE06, on an earlier build. HSE06 relaxed those starts. To find two states that a downhill path joins, one charge's structure is then given the other charge and relaxed. Each method relaxed both states at those spins, and followed each along the line through the minima, with closed shells kept unpolarised. Lower electronic states were searched for at both minima's structures, and not at the other points. The points take a looser SCF tolerance than the default, which moved a test's energy by under 0.2 meV. Where the carrier leaves its orbital on the defect, the difference of the two curves is extended as a straight line. Levels have Kumagai and Oba's correction (Phys. Rev. B 89, 195205), and count from that method's own band edges. The ions beyond the cell are added, as a second vibration that a point charge displaces, to the relaxation energies, Huang–Rhys factors, light, barriers and cross-sections. Cross-sections follow Alkauskas, Yan and Van de Walle (Phys. Rev. B 90, 075202), on each method's anharmonic curves. All take HSE06's electron–phonon coupling with the bands within 26 meV of the edge, uncorrected for the cell's charge, and a point charge's Sommerfeld factor at HSE06's harmonic mean mass. That analysis is by our own code. There is no spin–orbit coupling, dispersion term, vibrational entropy or narrowing of the gap by vibrations.", "lab_check": {"result": "This kind missed most of the marks that were set before it was compared with measurements. Only its levels passed. The figures are HSE06's, mostly for Si, Ge and GaN, and no gate oxide or silicon nitride was checked.", "levels": "Passed in HSE06 and DD-r²SCAN, and missed in the other two. 55 of 57 were found, and missed by 0.13 eV on average (10% of the gap), and by up to 0.67. DD-r²SCAN's missed by 0.13, HISS's by 0.18 and r²SCAN's by 0.28. Differences within a host missed by 0.14 eV, which is 90% of their mean size, though those over 0.2 eV had the right sign in 93% of pairs. The only three in oxides (Ga₂O₃ and ZnO) were all about 0.4 eV too shallow (34 to 71% of their depth). HSE06's gaps of GaN and AlN are 8% too narrow, and the other hybrids' 5 to 16% too wide. Oxides' gaps may be further off.", "relaxation_energies": "Missed. 20 were too large by 0.17 eV on average (53% of the measured mean), as an offset and not a factor, and the other hybrids' were larger still. In GaN about 0.07 eV of that comes from how the measured ones are defined. Changes within a host were good to 28%, and those over 0.1 eV had the right sign in 96% of pairs. Ten phonon energies were 37% too low, largely as they leave out the ions beyond the cell.", "light": "Missed. All 16 energies were too low, by 0.45 eV on average (17%; DD-r²SCAN's missed by 12% and HISS's by 11%) and by up to 1.3 in ZnO, though changes over 0.2 eV within a host all had the right sign. Ten widths in GaN were within 11% on average, but their order was unreliable.", "cross_sections": "Missed badly. 30 of 44 got a value. The 16 that release under three times their relaxation energy were off by a median factor of 10, and by up to 10⁵. The other 14 were off by a median factor of about 6,000, and by up to 10¹⁰ or more, nearly all too low, as were all 7 at attractive centres.", "barriers": "Missed. The cross-sections' own had a value for only 11, which missed by 0.02 eV on average, or as much as their size. Of the 16 classical barriers on the curves, 8 were under 0.1 eV, and the rest were 0.12 to 2.3 eV. So a high barrier or a small cross-section here doesn't show that the real capture is slow."}, "known_error": "A random sample, of 69 levels of 25 defects, was repeated in HSE06 in a cell about twice as large, at one k-point. In gaps over 2 eV the levels moved by 0.3% of the gap on average, the relaxation energies by 1.5% of their mean and the barriers by 5% of theirs. In narrower gaps those were 1.3%, 7% and 27%, the last mostly in a few cases. Cross-sections typically moved under twofold, but at worst by over 10⁵ (in Ge). By the later, fuller set of those repeats, about one in nine distances between the minima, and one in seven Huang–Rhys factors, moved by 10% or more. Searching 26 crossings in all coordinates changed their barriers by about 20% of their mean, and lowered 5 by over 0.1 eV. In a small cell, VASP's HSE06 repeated 172 sums of the two relaxation energies to 0.3% of their mean in the wider gaps, and to 0.5% in the narrower. In one more it ended in another electronic state, and was 55% higher. A barrier that rests on an extended curve is rough. Searching 61 defects again, with three times the random moves, found a lower state at 7 of their 183 stable charges (4%).", "definitions": "Q is the mass-weighted distance along the straight line from the higher charge's minimum (x = 0) to the lower's (x = 1). A charge's relaxation energy is its energy at the other's structure above its own minimum. Its phonon energy is from the cell's curvature along Q about that minimum, and its Huang–Rhys factor counts the phonons in its relaxation. A barrier on the curves is the least classical energy at which the two states meet, with the carrier at its band's edge. Tunnelling or a crossing off the line can make a real activation energy far lower, and a repulsive centre's field adds to it. Marcus's is (released − λ)²/4λ, for the mean relaxation energy λ, where the two are within twofold. A capture is inverted if it releases more than the final charge's relaxation energy. Light's energies are vertical ones, between the level and that band's edge. They're given where they lie in the gap and both charges keep the carrier on the defect, and don't show that it glows. A width is at half height, for a Gaussian. It takes one vibration along the line for all those in the cell, and so is narrower than they would give wherever soft and stiff ones both take part. A cross-section is for direct capture by many phonons alone, into one final structure, and is the coefficient over √(3kT/m), with the density-of-states mass. It leaves out capture through excited or hydrogen-like states, other vibrations, Auger capture and light, so a real one can be far larger. The carrier is taken to be in its band, though many oxides trap holes by themselves. A host's atom between the sites, with an empty site beside it, has sometimes just swung aside by about 1 Å, with its bonds whole. A small v is a vacancy.", "notes_with_values_in_HSE06_unless_they_name_another_method": ["Some of these results are doubtful; see the notes after them."], "band_gap_eV": {"HSE06": 7.82, "DD-r²SCAN": 10.58, "HISS": 8.97, "r²SCAN": 6.61}, "level_above_valence_band_eV": {"HSE06": 4.05, "DD-r²SCAN": 5.56, "HISS": 4.73, "r²SCAN": 2.94}, "distance_between_the_minima_u½Å": {"HSE06": 10.41, "DD-r²SCAN": 10.64, "HISS": 10.5, "r²SCAN": 10.32}, "longest_move_of_an_atom_Å": {"HSE06": 1.36, "DD-r²SCAN": 1.3, "HISS": 1.33, "r²SCAN": 1.36}, "part_of_each_relaxation_energy_from_ions_beyond_the_cell_eV": 0.33, "states": [{"charge": 0, "net_spin_μB": 0, "structure_in_HSE06": "One S lies 0.74 Å from a 2-fold site of O, with 1 O at 1.72 Å and 1 Si at 2.16 Å. One Mg lies between the sites, with 4 O at 1.84 to 2.21 Å. A 4-fold site of Si is empty, 1.66 Å from the S and 1.40 Å from the Mg. Those two atoms are 3.02 Å apart.", "relaxation_energy_eV": {"HSE06": 2.97, "DD-r²SCAN": 3.64, "HISS": 3.51, "r²SCAN": 2.29}, "phonon_energy_meV": {"HSE06": 44, "DD-r²SCAN": 45, "HISS": 45, "r²SCAN": 42}, "Huang_Rhys_factor": {"HSE06": 62.0, "DD-r²SCAN": 77.0, "HISS": 73.0, "r²SCAN": 49.0}}, {"charge": -1, "net_spin_μB": 1, "structure_in_HSE06": "One S lies 0.53 Å from a 2-fold site of O, with 1 Si at 2.08 Å, 1 Mg at 2.54 Å and 1 O at 2.68 Å. One Mg lies 0.88 Å from a 4-fold site of Si, with 3 O at 1.83 to 1.89 Å and 1 S at 2.54 Å. Those two atoms are 2.54 Å apart.", "relaxation_energy_eV": {"HSE06": 3.47, "DD-r²SCAN": 3.87, "HISS": 3.78, "r²SCAN": 3.43}, "phonon_energy_meV": {"HSE06": 27, "DD-r²SCAN": 26, "HISS": 27, "r²SCAN": 27}, "Huang_Rhys_factor": {"HSE06": 120.0, "DD-r²SCAN": 140.0, "HISS": 130.0, "r²SCAN": 120.0}}], "electron_capture": {"reaction": "Mg_Si–S_O(0) + e⁻ → Mg_Si–S_O(-1)", "centre": "neutral", "energy_released_eV": {"HSE06": 3.78, "DD-r²SCAN": 5.02, "HISS": 4.24, "r²SCAN": 3.67}, "barrier_rests_on_an_extended_curve_in": "HSE06, DD-r²SCAN and HISS", "barrier_on_the_curves_eV": {"HSE06": 0.02, "HISS": 0.03, "r²SCAN": 0.01}, "Marcus's_barrier_eV": {"HSE06": 0.02, "DD-r²SCAN": 0.11, "HISS": 0.02, "r²SCAN": 0.06}, "emitted_light_eV": {"HSE06": 0.31, "DD-r²SCAN": 1.15, "HISS": 0.46, "r²SCAN": 0.24}, "its_width_at_0_K_eV": {"DD-r²SCAN": 0.74}, "absorbed_light_that_frees_the_carrier_eV": {"HSE06": 6.74, "DD-r²SCAN": 8.66, "HISS": 7.75, "r²SCAN": 5.96}, "no_cross_section": "No usable electron–phonon coupling was obtained."}, "hole_capture": {"reaction": "Mg_Si–S_O(-1) + h⁺ → Mg_Si–S_O(0)", "centre": "attractive", "energy_released_eV": {"HSE06": 4.05, "DD-r²SCAN": 5.56, "HISS": 4.73, "r²SCAN": 2.94}, "barrier_rests_on_an_extended_curve_in": "HSE06", "barrier_on_the_curves_eV": {"HSE06": 0.0, "DD-r²SCAN": "not found, as the level stops moving", "HISS": "not found, as the level stops moving", "r²SCAN": "not found, as the level stops moving"}, "Marcus's_barrier_eV": {"HSE06": 0.05, "DD-r²SCAN": 0.22, "HISS": 0.08, "r²SCAN": 0.0}, "emitted_light_eV": {"HSE06": 1.08, "DD-r²SCAN": 1.92, "HISS": 1.22, "r²SCAN": 0.65}, "absorbed_light_that_frees_the_carrier_eV": {"HSE06": 7.52, "DD-r²SCAN": 9.43, "HISS": 8.51, "r²SCAN": 6.37}, "doubts_on_the_cross_section": "A value over 1.0e-14 cm² passes what s-wave scattering allows at 300 K, so it only shows that the capture is very fast.", "direct_multiphonon_cross_section_at_300_K_cm²": {"HSE06": 7e-13}, "in_HSE06": {"coupling_eV_per_u½Å": 0.0048, "coupling_taken_at": "Mg_Si–S_O(0)", "Sommerfeld_factor_at_300_K": 63.0, "coefficient_at_300_K_cm³_per_s": 4e-06, "cross_section_cm²": {"150 K": 1.5e-12, "450 K": 4.3e-13}, "its_activation_energy_near_300_K_eV": -0.03}}, "agreement_between_methods": {"the_level_lies": {"in the gap's upper half": "HSE06, DD-r²SCAN and HISS", "in the gap's lower half": "r²SCAN"}, "the_electron's_capture_is": {"inverted": "HSE06, DD-r²SCAN, HISS and r²SCAN"}, "the_hole's_capture_is": {"inverted": "HSE06, DD-r²SCAN, HISS and r²SCAN"}, "range_of_λ_among_the_hybrids_as_percent_of_its_mean": 15}, "atoms_in_HSE06": {"orbital_that_takes_the_carrier": "By Löwdin's projections at x = 0.5 and one k-point, which can make like atoms differ, it has 62% on S1 (mostly p) and 19% on O1 (mostly p), and 0% on the half of the atoms that is furthest from the defect.", "bonds_and_near_distances_that_change_most_Å_from_0_to_-1": ["O1–S1 1.715 → 3.138", "S1–Mg1 3.021 → 2.540", "O4–Mg1 2.212 → 2.675", "O1–Mg1 2.076 → 1.831", "O1–Si2 1.678 → 1.552", "Si1–S1 2.164 → 2.085"], "columns": "atom | place at x = 0, in Å from the defect's middle | move to x = 1, in Å | moments at x = 0 and 1, in μB | Bader charges likewise", "nearest_atoms": ["S1 | -0.49 -1.00 -1.08 | 0.18 -0.15 0.03 | 0.00 0.73 | -0.12 -0.80", "Mg1 | 0.33 1.04 0.99 | -0.02 -0.32 -0.44 | 0.00 0.01 | 1.76 1.75", "O1 | -0.17 0.68 -1.00 | -0.27 1.26 0.41 | 0.00 0.00 | -1.43 -1.66", "O2 | 2.02 0.35 0.74 | 0.10 0.14 0.04 | 0.00 0.00 | -1.65 -1.66", "O3 | -0.81 -0.22 1.73 | 0.04 -0.30 -0.23 | 0.00 0.11 | -1.65 -1.58", "Si1 | 1.18 -2.23 -1.70 | 0.03 -0.20 0.00 | 0.00 0.05 | 3.21 3.23", "O4 | -0.49 2.53 2.40 | 0.10 -0.01 -0.01 | 0.00 0.00 | -1.70 -1.69", "Si2 | -1.18 1.74 -1.81 | -0.25 0.43 0.05 | 0.00 0.00 | 3.34 3.33", "O5 | -1.78 2.74 -0.71 | -0.68 0.60 -0.55 | 0.00 0.00 | -1.68 -1.68", "O6 | -2.80 5.24 -0.85 | -0.12 0.49 0.37 | 0.00 0.00 | -1.68 -1.67"]}, "curves_in_HSE06": {"columns": "x | Q in u½Å | the cell's energy in eV above its own minimum, of Mg_Si–S_O(0) | of Mg_Si–S_O(-1). Brackets mark a point that the curve leaves out, as one charge's electrons are changing their state there or before it, and a dash one that wasn't obtained.", "points": ["-0.26 | -2.76 | 2.647 | –", "-0.21 | -2.15 | 1.443 | –", "-0.15 | -1.52 | 0.634 | (4.653)", "-0.09 | -0.93 | 0.216 | (4.058)", "0.00 | 0.00 | 0.000 | 3.136", "0.10 | 1.04 | 0.190 | 2.210", "0.20 | 2.08 | 0.640 | 1.554", "0.30 | 3.12 | 1.210 | 1.155", "0.40 | 4.17 | 1.799 | 0.940", "0.50 | 5.21 | 2.322 | 0.822", "0.60 | 6.25 | 2.719 | 0.726", "0.70 | 7.29 | (2.611) | 0.565", "0.80 | 8.33 | (2.605) | 0.306", "0.90 | 9.37 | (2.584) | 0.088", "1.00 | 10.41 | (2.634) | 0.000", "1.13 | 11.77 | (2.939) | 0.187", "1.23 | 12.80 | (3.432) | 0.623", "1.33 | 13.90 | – | 1.420", "1.44 | 15.01 | – | 2.626"]}, "host_crystal": {"primitive_cell_Å": ["4.9192 0.0000 0.0000", "-2.4596 4.2602 0.0000", "0.0000 0.0000 5.4160"], "supercell_matrix": [[-2, 1, 0], [-2, -3, 0], [2, 1, 2]], "nearest_image_Å": 13, "means_over_directions_in_r²SCAN": {"optical_permittivity": 2.4, "static_permittivity": 4.5, "mean_longitudinal_optical_phonon_meV": 124}, "masses_of_one_band_and_valley_in_HSE06": {"electron": {"density_of_states": 0.49, "harmonic_mean": 0.49}, "hole": {"density_of_states": 4.2, "harmonic_mean": 3.0}}}, "notes_on_the_results": {"notes_with_values_in_HSE06_unless_they_name_another_method": ["In Mg_Si–S_O(0), Mg has left its site.", "At the other charge's structure Mg_Si–S_O(0) has a lower electronic state than the one whose values are given: by 0.58 eV in HSE06 (net spin 2 μB), 1.01 eV in DD-r²SCAN (net spin 2 μB), 0.81 eV in HISS (net spin 2 μB) and 0.47 eV in r²SCAN (net spin 2 μB).", "In HSE06, DD-r²SCAN, HISS and r²SCAN the carrier changes its orbital on the defect between the minima. The curves keep to one orbital, so barriers beyond that change are less sure.", "In HSE06, DD-r²SCAN and HISS an atom moves by over 0.6 Å, so one straight vibration describes the change only roughly.", "In DD-r²SCAN, HISS and r²SCAN the level stops moving along the line before it reaches the valence band. An excited state, which an extended curve may follow, or other motions could still take it there, so this doesn't show that holes are captured slowly.", "In r²SCAN a curve has a hump between the minima, so the straight line is a poor path, and its barriers, phonon energies and cross-sections may be far off.", "A level that involves a strongly relaxed state can depend on the cell. "]}, "run_times": ["HSE06 relaxation and search for lower electronic states in our DFT code, 3 runs (144 atoms): 19 to 31 s each on one H100.", "HSE06 in our DFT code: both charges' relaxations, the points of both curves, and the searches for lower electronic states (144 atoms): 226 s on one H100.", "HSE06 relaxation of the perfect supercell, and band edges in the primitive cell, in our DFT code (144 atoms): 15 s on one H200.", "HSE06 electron–phonon couplings with the band edges in our DFT code (144 atoms): 127 s on one H100.", "DD-r²SCAN in our DFT code: both charges' relaxations, the points of both curves, and the searches for lower electronic states (144 atoms): 409 s on one H100.", "DD-r²SCAN relaxation of the perfect supercell, and band edges in the primitive cell, in our DFT code (144 atoms): 14 s on one H200.", "HISS in our DFT code: both charges' relaxations, the points of both curves, and the searches for lower electronic states (144 atoms): 291 s on one H100.", "HISS relaxation of the perfect supercell, and band edges in the primitive cell, in our DFT code (144 atoms): 24 s on one H200.", "r²SCAN in our DFT code: both charges' relaxations, the points of both curves, and the searches for lower electronic states (144 atoms): 979 s on 32 vCPUs (AMD EPYC 9755).", "r²SCAN relaxation of the perfect supercell, and band edges in the primitive cell, in our DFT code (144 atoms): 10 s on 32 vCPUs (AMD EPYC)."]}